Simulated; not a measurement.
{"formula": "AgAu3Al2", "space_group": "C2/m", "property": "Mössbauer parameters", "of": {"nucleus": "197Au"}, "method": {"name": "r²SCAN", "program": "dft", "known_error": "Those of linear gold(I) were 11 to 38% too small, and those of square-planar gold(III) up to 1.9 mm/s off, most of all where the measured one is near zero."}, "notes": ["Spin–orbit coupling is left out, which can move the gradients at and beside Au. In our tests it moved some heavy elements' by next to nothing, and Bi's in Bi₂Se₃ by over half.", "Where the asymmetry is near 1, the signs and Vzz's axis say little.", "The line was fitted to shifts from −1.47 to +2.45 mm/s, so one outside that range may be further off."], "structure": {"cell": {"a": 12.004, "b": 4.955, "c": 7.504, "beta": 113.41}, "sites": [["Ag", "4i", 0.1258, 0, 0.1256], ["Au", "4i", 0.0417, 0, 0.7104], ["Au", "4i", 0.3032, 0, 0.9418], ["Au", "4i", 0.3661, 0, 0.413], ["Al", "4i", 0.1961, 0, 0.5421], ["Al", "4i", 0.4753, 0, 0.7934]], "relaxed_in": "r²SCAN", "starting_structure": "a calculated one from the Alexandria database"}, "values": {"sites": {"Au1": {"isomer_shift_mm_per_s": null, "quadrupole_splitting_mm_per_s": -1.8, "Vzz_1e21_V_per_m2": -16.8, "asymmetry": 0.29, "Vzz_axis": "along its bonds to Ag and Al"}, "Au2": {"isomer_shift_mm_per_s": null, "quadrupole_splitting_mm_per_s": -1.09, "Vzz_1e21_V_per_m2": -9.09, "asymmetry": 0.93, "Vzz_axis": "along a"}, "Au3": {"isomer_shift_mm_per_s": null, "quadrupole_splitting_mm_per_s": -1.47, "Vzz_1e21_V_per_m2": -13.6, "asymmetry": 0.32, "Vzz_axis": "towards a neighbouring Al"}}}, "ground_state": {"method": "r²SCAN", "program": "dft", "energy_above_hull_meV_per_atom": 72, "magnetic_order": "none"}, "notes_on_the_results": {"notes": ["The parameters are for atoms at rest. Velocities are for the γ ray of 77.3 keV. The splitting has the sign of eQVzz, for the ground level's tabulated quadrupole moment Q of +547 mb (Stone, IAEA, INDC(NDS)-0833, 2021). A site's number counts its element's sites in the structure's order.", "At Au1 the isomer shift comes out as +2.58 mm/s.", "At Au2 the isomer shift comes out as +2.72 mm/s.", "At Au3 the isomer shift comes out as +3.61 mm/s.", "By Löwdin's projections in the DFT code, Au1's d orbitals hold 9.66 electrons, and dxy + dx²−y² − (dxz + dyz)/2 − dz² is +0.02, with z along the axis of Vzz; Au2's d orbitals hold 9.69 electrons, and dxy + dx²−y² − (dxz + dyz)/2 − dz² is +0.04, with z along the axis of Vzz; Au3's d orbitals hold 9.62 electrons, and dxy + dx²−y² − (dxz + dyz)/2 − dz² is +0.03, with z along the axis of Vzz. These counts move charge from anions to cations, so they compare only between sites with like neighbours, and to about 0.03 electron. A positive imbalance makes Vzz more positive, but uneven p orbitals, which aren't counted, often outweigh it.", "The isomer shift is against a source in Pt, from the density at the nucleus by a straight line that is fitted to the measured shifts of 12 sites. It misses those by nearly a fifth of their range, so the shift isn't given as a value."]}, "run_times": {"this_property": ["r²SCAN single point with electric field gradients (12 atoms, 972 k-points): 49 s on 16 vCPUs (Intel Xeon).", "r²SCAN single point with electric field gradients on a coarser k-mesh as a check (12 atoms, 480 k-points): 74 s on 4 vCPUs (Intel Xeon).", "r²SCAN single point (12 atoms, 480 k-points): 19 s on 16 vCPUs (AMD EPYC).", "Together these used 23 vCPU-minutes."]}}